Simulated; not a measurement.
{"formula": "Sc6OsO12", "space_group": "R-3", "property": "electric field gradients and quadrupole couplings", "method": {"name": "r²SCAN", "program": "dft", "known_error": "These runs use the DFT code's usual PAW data, as the ground state did."}, "notes": ["The gradients are for atoms at rest. Vzz is the tensor's principal value of largest size. A coupling is the size of eQVzz/h, for the isotope's tabulated quadrupole moment Q (Stone, IAEA, INDC(NDS)-0833, 2021). A site's number counts its element's sites in the structure's order.", "Spin–orbit coupling is left out, which can move the gradients at and beside Os. In our tests it moved some heavy elements' by next to nothing, and Bi's in Bi₂Se₃ by over half.", "We haven't compared a gradient at Os with measurement, so the known error doesn't cover it.", "The gradient at Os depends on how its open d shell is filled, which spin–orbit coupling, left out here, can change. In our tests on four salts of Fe with nearly degenerate d orbitals, the splittings were mostly 1.6 to 3 times too large.", "The remaining notes are on the crystal's structure and ground state.", "The magnetic orders were compared without spin–orbit coupling, which is strong on Os, and can change which is lowest.", "r²SCAN can choose the wrong magnetic order, or give one to a crystal that really has none."], "caution": "Some of these results are doubtful; see the notes after them.", "structure": {"cell": {"a": 9.242, "c": 8.714}, "sites": [["Sc", "18f", 0.0337, 0.2494, 0.6401], ["Os", "3a", 0, 0, 0], ["O", "18f", 0.0255, 0.1864, 0.8814], ["O", "18f", 0.0247, 0.2174, 0.3948]], "relaxed_in": "r²SCAN", "starting_structure": "a calculated one from the Alexandria database"}, "values": {"sites": {"Sc": {"Vzz_1e21_V_per_m2": -5.81, "asymmetry": 0.5, "isotope": "45Sc", "quadrupole_coupling_size_MHz": 30.9, "highest_NQR_line_MHz": 6.45}, "Os": {"Vzz_1e21_V_per_m2": 16.8, "asymmetry": 0.93, "Vzz_axis": "at 55° to its shortest bond (to O)", "isotope": "189Os", "quadrupole_coupling_size_MHz": 350, "highest_NQR_line_MHz": 198}, "O1": {"Vzz_1e21_V_per_m2": 6.02, "asymmetry": 0.19, "isotope": "17O", "quadrupole_coupling_size_MHz": 3.73, "highest_NQR_line_MHz": 1.11}, "O2": {"Vzz_1e21_V_per_m2": 2.03, "asymmetry": 0.6, "isotope": "17O", "quadrupole_coupling_size_MHz": 1.26, "highest_NQR_line_MHz": 0.355}}}, "ground_state": {"method": "r²SCAN", "program": "dft", "energy_above_hull_meV_per_atom": 0, "magnetic_order": "antiferromagnetic"}, "notes_on_the_results": {"notes": ["By Löwdin's projections in the DFT code, Os's d orbitals hold 5.54 electrons, and dxy + dx²−y² − (dxz + dyz)/2 − dz² is +0.27, with z along the axis of Vzz. These counts move charge from anions to cations, so they compare only between sites with like neighbours, and to about 0.03 electron. A positive imbalance makes Vzz more positive, but uneven p orbitals, which aren't counted, often outweigh it.", "The gradients are those of the magnetic state, whose order, uneven filling of the orbitals or slight distortion can give a site a gradient or an asymmetry that the structure's symmetry forbids. Where it makes a site's atoms differ, the largest is given. Vzz runs from −5.81 to −5.57 at Sc, from −4.29 to +6.02 at O1 and from +1.83 to +2.03 at O2. An NQR line leaves out the hyperfine field of that order, which would split it.", "Where the asymmetry is near 1, Vzz's sign and axis say little.", "The remaining notes are on the crystal's structure and ground state.", "In its magnetic order, a distortion strains the crystal by up to 0.9% and shifts atoms by up to 0.05 Å, which is averaged out in the structure that is given.", "The ground state's band edges weren't searched for again with spin–orbit coupling, so its gap with that may be too wide.", "Without a U, the gap in r²SCAN of a compound with moments on an open d shell can be several times too narrow."]}, "run_times": {"this_property": ["r²SCAN single point with electric field gradients (38 atoms, 128 k-points, spin-polarised): 3.2 min on 16 vCPUs (Intel Xeon).", "r²SCAN single point (38 atoms, 128 k-points, spin-polarised): 59 s on 16 vCPUs (AMD EPYC).", "Together these used 67 vCPU-minutes."]}}